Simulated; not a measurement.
{"material": "amorphous InGaZnO₄", "defect": "Au in place of In", "method": "These results are calculated by density functional theory, in the hybrid HSE06 unless a key names another functional. The film is modelled by 6 periodic cells, with no surface, which were chosen from 8 for a low energy and a wide gap. First the learned potential PET-MAD-S 1.6 quenched them from the melt at about 60 K/ps, with springs to keep hot anions from pairing. r²SCAN then aged each by keeping whichever of over 100 local disturbances lowered it, and r²SCAN+rVV10 relaxed it to zero stress. Plain r²SCAN then relaxed its atoms once more. Each site is a random In atom of a cell. The film only relaxes about the defect, and isn't melted or annealed with it, so an impurity that was there during growth may be bonded otherwise. Our plane-wave PAW DFT code relaxed each charge at fixed volume and spin, first in r²SCAN (500 eV) from distorted starts and from the neighbouring charges' structures, and then in HSE06 (450 eV) from the best of those, at the k-point (¼, ¼, ¼), with Γ too for the band edges. Spin–orbit coupling and zero-point motion are left out. Charged cells have Kumagai and Oba's correction, and vertical levels that of Gake et al., both in our own code, with the film's dielectric constants from perturbation theory in r²SCAN, at Γ in one to three of its cells.", "known_error": "In our tests, mostly on vacancies, H and main-group guests in oxides and nitrides, a site's thermodynamic level in HSE06 moved by 0.05 eV in VASP at the same structures (root mean square), by 0.2 in a cell four times as large, and by 0.2 with 60% more starts, which moved a mean of six sites by 0.1. Most hardly moved, and a few by 1 eV or more. Those starts moved HSE06's vertical levels by 0.4 eV, and formation energies in both HSE06 and r²SCAN by 0.2, apart from two sites in Si₃N₄. Where we compared them, HSE06's gaps of such cells lay from about 1.5 eV under measured ones (SiO₂ and AlN) to about 1 over (Nb₂O₅), so whether a level near an edge is in a real film's gap isn't settled.", "check_against_measurements": "In HSE06, eleven vertical levels in amorphous oxides were 0.9 eV from measured absorption, photoemission and detrapping energies (root mean square), which misses our bar of 0.6, though an absorption also has the attraction that these leave out. The error in a change was 1.2 eV, against 2.1 for predicting none. HSE06's thermodynamic levels in two silicate glasses failed against redox potentials in melts: under 80% of pairs were in order, and changes were worse than predicting none. A melt compensates each charge and these cells don't, and the errors follow the defect's charge, by about 1 eV for each unit.", "definitions": "A level is the Fermi level at which two relaxed charges are equal in energy, whatever barrier lies between them. A vertical level keeps the atoms of its first charge, and has no attraction between electron and hole. Each method's edges are its own highest filled and lowest empty levels of the same cell with nothing added. They can be tail states, and they and the film's own traps can lie on the miscoordinated atoms that a fast quench leaves. U is the level at which a charge gains an electron less that at which it loses one. It is given only at sites where every carrier is on or beside the defect, and the spin on the Au changes in both steps with no bond between anions made or broken, so its mean needn't be the difference of the mean levels. A carrier counts as spread if under about half of it lies in a sphere of 15 atoms' volume. So small a cell can't hold a shallow, hydrogen-like state. A state with no unpaired electron is spin-restricted. Each method has its own state of each charge, which is the lowest that it found, except that one with a spread carrier has to be 0.7 eV lower to count, and one with a carrier trapped elsewhere 0.5 eV. Charges that weren't tried can be lower, as the film itself can trap further carriers. A bond is any contact within 0.45 Å of the covalent radii's sum that no third atom bridges at over 80°. Formation energies have the Fermi level at the method's own valence edge, and exchange atoms with fcc Au and tetragonal In. They leave out what the glass itself gained, where undoing the defect shows a gain. If the Au held all the change, its formal valence would be the charge plus 3. An atom's spin or share is that in its Voronoi cell.", "charges_tried": ["+1", "0", "−1", "−2"], "site": "4 of 6", "place_angstrom": [7.14, 10.53, 5.3], "bonds_of_the_In_that_was_there_in_r2scan": "O at 2.06, O at 2.12, O at 2.20, O at 2.20, O at 2.35, O at 2.37 Å", "the_host_cells_atoms_by_number_of_bonds_in_r2scan": {"Ga": {"4": 9, "5": 5, "6": 1}, "In": {"5": 5, "6": 10}, "O": {"3": 24, "4": 36}, "Zn": {"4": 11, "5": 4}}, "structure_before_relaxing_made_from_the_r2scan_host": {"lattice_angstrom": [[10.903, -0.011, -0.027], [-0.012, 10.698, -0.102], [-0.027, -0.1, 10.955]], "positions_angstrom": {"Ga1": [5.69, 5.49, 4.15], "Ga2": [9.83, 1.01, 4.79], "Ga3": [9.52, 4.23, 11.1], "Ga4": [4.11, -0.54, 3.29], "Ga5": [3.78, 9.61, 0.17], "Ga6": [2.34, 6.7, 9.95], "Ga7": [9.78, 8.36, 5.24], "Ga8": [8.16, 7.44, -0.08], "Ga9": [10.02, 4.22, 5.88], "Ga10": [1.46, 1.82, 6.13], "Ga11": [1.55, 4.39, 7.52], "Ga12": [-0.01, 6.71, 0.47], "Ga13": [7.14, 2.9, 5.71], "Ga14": [5.01, 8.21, 5.47], "Ga15": [5.27, 1.11, 8.09], "In16": [8.59, 1.51, 8.51], "In17": [2.72, 9.09, 8.07], "In18": [6.26, 4.55, 12.26], "In19": [7.21, 10.22, 10.59], "In20": [3.75, 6.66, 1.92], "In21": [1.58, 0.93, 1.96], "In22": [9.68, 1.56, 0.81], "In23": [7.26, 4.57, 8.95], "In24": [11.16, 9.44, 10.3], "In25": [0.88, 8.36, 2.6], "In26": [9.12, 5.59, 3.28], "In27": [4.13, 5.8, 7.1], "In28": [4.2, 4.17, -1.23], "In29": [3.87, 2.98, 3.33], "O30": [9.85, 7.59, 10.16], "O31": [3.21, 2.49, 10.66], "O32": [10.76, 5.06, 7.33], "O33": [8.02, 0.63, 1.49], "O34": [9.54, 3.87, 1.92], "O35": [7.96, 1.67, 4.49], "O36": [6.08, 3.6, 10.45], "O37": [9.01, 0.54, 6.68], "O38": [3.69, 0.23, 8.37], "O39": [5.23, 7.38, 3.78], "O40": [9.3, 10.7, 9.89], "O41": [10.69, 9.85, 1.39], "O42": [1.63, 2.57, 7.81], "O43": [3.7, 7.79, 6.78], "O44": [4.45, 4.93, 2.85], "O45": [3.91, 9.66, 4.97], "O46": [2.21, 10.51, 0.02], "O47": [7.72, 8.63, 1.25], "O48": [5.56, 3.63, 4.93], "O49": [2.52, 4.99, 6.0], "O50": [9.61, 8.48, 7.1], "O51": [2.04, 9.99, 3.12], "O52": [8.32, 4.37, 5.25], "O53": [5.74, 2.71, 2.07], "O54": [2.07, 6.73, 3.03], "O55": [0.3, 5.04, -0.19], "O56": [-0.04, 4.95, 4.36], "O57": [3.71, 8.11, 9.82], "O58": [3.05, 5.4, 11.16], "O59": [10.59, 1.43, 3.07], "O60": [8.25, 6.23, 7.98], "O61": [0.65, 8.06, 4.85], "O62": [8.11, 5.48, 10.88], "O63": [6.79, 0.59, 8.94], "O64": [1.24, 7.59, 8.7], "O65": [5.65, 6.68, 0.85], "O66": [0.68, 2.01, 0.3], "O67": [3.73, 1.06, 2.41], "O68": [1.96, 3.17, 2.44], "O69": [5.79, 6.15, 5.9], "O70": [6.55, 8.85, 6.33], "O71": [7.79, 3.18, 7.49], "O72": [5.41, 5.67, 8.77], "O73": [10.7, 2.55, 5.58], "O74": [2.7, 5.26, 8.66], "O75": [1.02, 10.36, 8.58], "O76": [4.71, 2.93, 8.02], "O77": [8.9, 2.84, 10.13], "O78": [7.13, 5.43, 2.98], "O79": [0.73, 0.15, 5.84], "O80": [7.06, 8.27, 9.62], "O81": [9.15, 9.87, 4.26], "O82": [2.93, 2.13, 5.09], "O83": [6.08, 10.27, 3.39], "O84": [8.66, 7.05, 4.75], "O85": [10.09, 7.01, 2.05], "O86": [5.94, 1.32, 6.31], "O87": [4.17, 8.82, 1.79], "O88": [1.47, 7.77, 0.44], "O89": [5.23, 10.69, 0.02], "Zn90": [7.69, 8.19, 7.76], "Zn91": [10.29, 6.86, 8.16], "Zn92": [1.55, 6.1, 4.72], "Zn93": [0.2, 3.35, 3.21], "Zn94": [1.78, 3.77, 0.58], "Zn95": [10.51, 10.23, 7.29], "Zn96": [5.43, 7.18, 9.97], "Zn97": [4.33, 2.7, 6.2], "Zn98": [8.96, 9.74, 2.29], "Zn99": [1.98, 9.57, 5.04], "Zn100": [7.74, 6.07, 6.13], "Zn101": [6.83, 1.35, 2.84], "Zn102": [2.18, 1.23, 9.48], "Zn103": [4.72, 1.74, 0.7], "Zn104": [6.16, 8.3, 2.34], "Au105": [7.14, 10.53, 5.3]}}, "gap_in_hse06_ev": 2.78, "gap_in_r2scan_ev": 1.63, "levels": [{"charges": "+1/0", "above_valence_edge_in_hse06_ev": 1.03, "below_conduction_edge_in_hse06_ev": 1.76, "above_valence_edge_in_r2scan_ev": 0.46}, {"charges": "0/−1", "above_valence_edge_in_hse06_ev": 2.49, "below_conduction_edge_in_hse06_ev": 0.29, "above_valence_edge_in_r2scan_ev": 1.67}, {"charges": "−1/−2", "above_valence_edge_in_hse06_ev": 2.67, "below_conduction_edge_in_hse06_ev": 0.11, "above_valence_edge_in_r2scan_ev": 1.81}], "vertical_levels": [{"from_charge": "+1", "to_charge": "0", "above_valence_edge_in_hse06_ev": 2.11, "below_conduction_edge_in_hse06_ev": 0.68}, {"from_charge": "0", "to_charge": "+1", "above_valence_edge_in_hse06_ev": 0.12, "below_conduction_edge_in_hse06_ev": 2.66}, {"from_charge": "−1", "to_charge": "0", "above_valence_edge_in_hse06_ev": 1.17, "below_conduction_edge_in_hse06_ev": 1.61}, {"from_charge": "−1", "to_charge": "−2", "above_valence_edge_in_hse06_ev": 4.08, "below_conduction_edge_in_hse06_ev": -1.29, "notes_on_hse06": ["Here it lies within the conduction band."]}, {"from_charge": "−2", "to_charge": "−1", "above_valence_edge_in_hse06_ev": 0.66, "below_conduction_edge_in_hse06_ev": 2.12}], "u_by_charge_in_hse06_ev": {"0": 1.46, "−1": 0.18}, "states_in_hse06": [{"charge": "+1", "unpaired_electrons": 1, "carriers": "on or beside the defect", "lowest_of_the_charges_tried_at_fermi_levels": "below 1.03 eV", "formation_energy_in_r2scan_ev": 4.67, "correction_included_in_hse06_ev": 0.19, "bonds_of_the_added_Au": "O at 1.97, O at 1.99, O at 2.00, O at 2.12, O at 2.44 Å", "atoms_with_most_spin": [{"atom": "O83", "spin": 0.64, "from_the_added_atom_angstrom": 2.4, "bonds": "Zn at 2.03, Ga at 2.04, Au at 2.44 Å"}, {"atom": "Au105", "spin": 0.2}], "other_minima": [{"uncorrected_energy_over_this_in_hse06_ev": 0.13, "unpaired_electrons": 1}], "unpaired_electrons_tried_in_either_method": [1, 3], "starts": {"HSE06": 4, "r²SCAN": 14}, "largest_force_ev_per_angstrom": 0.018, "relaxed_positions_of_atoms_that_moved_over_0.15_angstrom": {"Ga15": [5.29, 0.95, 8.11], "O37": [9.26, 0.77, 6.77], "O64": [1.31, 7.45, 8.63], "O73": [10.83, 2.63, 5.44], "O76": [4.75, 2.75, 8.03], "O81": [8.98, 9.9, 4.37], "O83": [6.01, 10.32, 3.24], "O86": [5.95, 1.12, 6.3], "Zn104": [6.14, 8.17, 2.25]}}, {"charge": "0", "unpaired_electrons": 0, "carriers": "on or beside the defect", "lowest_of_the_charges_tried_at_fermi_levels": "above 1.03 eV and below 2.49 eV", "formation_energy_in_r2scan_ev": 5.13, "bonds_of_the_added_Au": "O at 1.97, O at 2.00, O at 2.00, O at 2.14 Å", "other_minima": [{"uncorrected_energy_over_this_in_hse06_ev": 0.79, "unpaired_electrons": 2}], "unpaired_electrons_tried_in_either_method": [0, 2], "starts": {"HSE06": 2, "r²SCAN": 12}, "largest_force_ev_per_angstrom": 0.011, "relaxed_positions_of_atoms_that_moved_over_0.15_angstrom": {"Ga14": [5.02, 8.35, 5.4], "Ga15": [5.29, 0.94, 8.14], "In22": [9.58, 1.68, 0.9], "In24": [11.08, 9.56, 10.37], "O35": [7.9, 1.59, 4.63], "O37": [9.39, 0.91, 6.83], "O64": [1.31, 7.42, 8.59], "O71": [7.64, 3.16, 7.57], "O73": [10.88, 2.66, 5.37], "O76": [4.72, 2.73, 8.06], "O81": [9.0, 9.91, 4.41], "O83": [5.9, 10.21, 3.09], "O86": [5.94, 1.11, 6.34], "O87": [4.05, 8.75, 1.72], "Zn101": [6.67, 1.25, 2.88], "Au105": [7.24, 10.61, 5.4]}}, {"charge": "−1", "unpaired_electrons": 1, "carriers": "on or beside the defect", "lowest_of_the_charges_tried_at_fermi_levels": "above 2.49 eV and below 2.67 eV", "formation_energy_in_r2scan_ev": 6.79, "correction_included_in_hse06_ev": 0.09, "bonds_of_the_added_Au": "O at 2.04, O at 2.14, O at 2.15 Å", "atoms_with_most_spin": [{"atom": "Au105", "spin": 0.54}, {"atom": "O86", "spin": 0.18, "from_the_added_atom_angstrom": 2.2, "bonds": "Ga at 1.89, Ga at 2.04, Zn at 2.08, Au at 2.15 Å"}], "unpaired_electrons_tried_in_either_method": [1], "starts": {"HSE06": 1, "r²SCAN": 13}, "largest_force_ev_per_angstrom": 0.022, "relaxed_positions_of_atoms_that_moved_over_0.15_angstrom": {"O37": [9.35, 0.84, 6.8], "O73": [10.83, 2.59, 5.38], "O81": [9.31, 9.88, 4.25], "O83": [5.93, 10.18, 3.06], "O87": [4.03, 8.74, 1.73], "Zn101": [6.74, 1.23, 2.91]}}, {"charge": "−2", "unpaired_electrons": 0, "carriers": "on or beside the defect", "lowest_of_the_charges_tried_at_fermi_levels": "above 2.67 eV", "formation_energy_in_r2scan_ev": 8.6, "correction_included_in_hse06_ev": 0.38, "bonds_of_the_added_Au": "O at 1.98, O at 2.01 Å", "other_minima": [{"uncorrected_energy_over_this_in_hse06_ev": 0.14, "unpaired_electrons": 0}, {"uncorrected_energy_over_this_in_hse06_ev": 1.15, "unpaired_electrons": 2, "carriers": "some away from the defect"}], "unpaired_electrons_tried_in_either_method": [0, 2], "starts": {"HSE06": 3, "r²SCAN": 14}, "largest_force_ev_per_angstrom": 0.016, "relaxed_positions_of_atoms_that_moved_over_0.15_angstrom": {"Ga2": [9.59, 1.04, 4.8], "Ga4": [3.95, -0.61, 3.16], "Ga6": [2.31, 6.86, 9.89], "Ga9": [10.12, 4.09, 5.88], "Ga10": [1.6, 1.7, 6.18], "Ga11": [1.7, 4.47, 7.44], "Ga14": [5.63, 8.72, 4.73], "Ga15": [5.16, 1.43, 8.27], "In17": [2.55, 9.44, 8.04], "In23": [7.17, 4.71, 8.87], "In27": [4.16, 6.34, 7.01], "In28": [4.13, 4.4, -1.25], "O31": [3.24, 2.64, 10.67], "O32": [10.89, 5.08, 7.23], "O36": [6.01, 3.77, 10.38], "O37": [9.3, 0.78, 6.79], "O38": [3.66, 0.44, 8.62], "O39": [5.39, 7.25, 3.65], "O43": [3.12, 8.03, 6.7], "O45": [4.02, 9.59, 4.81], "O48": [5.58, 3.5, 4.78], "O49": [2.75, 5.05, 5.97], "O53": [5.76, 2.56, 2.04], "O63": [6.67, 0.95, 9.21], "O64": [1.11, 7.81, 8.81], "O69": [5.81, 5.79, 5.91], "O70": [6.62, 8.36, 6.28], "O72": [5.38, 5.89, 8.68], "O73": [10.86, 2.41, 5.46], "O74": [2.7, 5.51, 8.58], "O75": [0.89, 10.56, 8.81], "O76": [4.61, 3.19, 8.04], "O78": [7.19, 5.26, 2.95], "O79": [1.42, -0.12, 6.36], "O81": [9.44, 9.9, 4.24], "O83": [6.01, 9.95, 3.24], "O86": [5.95, 1.55, 6.55], "O87": [4.04, 8.72, 1.71], "Zn90": [7.83, 8.23, 7.82], "Zn97": [4.25, 3.19, 6.19], "Zn99": [2.19, 9.12, 5.17], "Zn101": [6.77, 1.14, 3.01], "Zn102": [2.04, 1.36, 9.67], "Zn104": [6.11, 8.23, 2.05], "Au105": [6.51, 10.36, 6.46]}}]}